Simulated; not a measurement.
{"title": "H₂Se(g) → SeH* + H*, at facing atoms of two dimer rows (bare Si and bare Si) on Si(001)-2×1", "sort": "dissociative adsorption", "process": "epitaxy on Si from the vapour, or its doping, pretreatment or contamination", "equation": "H₂Se(g) → SeH* + H*", "surface": "Si(001)-2×1: rows of dimers, eight to a cell. It is clean. The site is facing atoms of two dimer rows (Si and Si), which are bare. In the equation, * marks a group on the surface.", "molecules": ["hydrogen selenide"], "series": [{"series": "dissociative adsorption, as the reaction changes (crystal: Si; face: (001)-2×1; cover of the other sites: none; at facing atoms of two dimer rows (bare Si and bare Si))", "what_changes": "the reaction", "here": "H₂Se(g) → SeH* + H*"}, {"series": "dissociative adsorption, as the site changes (reaction: H₂Se(g) → SeH* + H*; crystal: Si; face: (001)-2×1; cover of the other sites: none)", "what_changes": "the site", "here": "at facing atoms of two dimer rows (bare Si and bare Si)"}], "method": {"slab": "The slab has 7 atomic layers, and was built at the bulk's r²SCAN+rVV10 lattice constants. Its lowest two layers are held, as is the underside's ending of H. The top's reconstruction and cover were chosen, and weren't tested against others. For this record DFT relaxed all but the 64 held atoms of the slab's 144 (Si₁₁₂H₃₂), in a periodic cell of 15.37 by 15.37 Å at 90° (2.36 nm²) that is 25 Å high.", "dft": "Plane-wave PAW DFT in our DFT code, with a cutoff of 510 eV (around which the plane waves fade out), the single k-point (0.25, 0.25), Gaussian smearing of 0.02 eV and a dipole correction. Each gas is one molecule in a box, at the same cutoff. Structures were converged on r²SCAN+rVV10's own forces, to 0.03 eV/Å unless a doubt says otherwise, by our optimiser, in which a learned potential only chooses the next point. Each energy is then a single point with a search for lower electronic states, magnetic ones included. The values in HSE06-D3(BJ), rev-vdW-DF2 and RPBE are such single points on r²SCAN+rVV10's structures, and not those methods' own minima or saddles. RPBE has no dispersion term, so can put a state that dispersion binds, as it does a large adsorbed molecule, far too high.", "search": "Paths were searched with the potential PET-MAD (PET-MAD-S 1.6, learned from r²SCAN without spin), with D3(BJ) added. From 2 choices of reacting atoms it relaxed 240 poses with the bonds half made, tried to climb from 20 of them to saddles, and drove the bonds from 30 other starts, and found 17 paths, repeats included. One of the lowest paths was then tried in DFT. A path, or another reaction altogether, may exist.", "zero_point_terms": "They are harmonic, from the vibrations of 11 atoms at and around the reacting bonds, with all the others held. Each is for r²SCAN+rVV10's own states, and needn't suit a method whose value is between others.", "warnings": "The optimiser's points go through the program's interface for dynamics, which can warn of a trajectory's energy whenever the search jumps to an unrelated structure. A real change of electronic state at a given structure shows against its single point, and is then listed as a doubt."}, "known_errors": ["This sort of step missed our check against measurements. Against 3 measured activation energies of hydrides' and HCl's sticking on Si(001) and Ge(001), with zero-point terms added and the lowest of our mechanisms for each, r²SCAN+rVV10 was off by 0.33 eV on average (98% of their mean size), and too low in each. On the same structures the error was 0.26 eV (77%) in HSE06-D3(BJ), 0.21 eV (62%) in rev-vdW-DF2, 0.19 eV (57%) in RPBE. An apparent activation energy of sticking is only a rough measure of the saddle's energy from the gas.", "In 94 random steps of this kind, a second search with two to four times the tries found a path more than 0.1 eV lower, or one with no barrier, in 6, where barriers averaged 1.0 eV. Six slower ones hadn't ended, and neither search can find a mechanism that wasn't among its routes.", "On our structures, mostly of non-metals, VASP's single points repeated 133 of r²SCAN+rVV10's barriers to 0.008 eV on average (1% of their mean size), and 159 reaction energies to 0.012 eV (1%). A finer k-mesh moved such values by under 0.01 eV on average (under 1%), and by 0.17 eV at most.", "Energies are electronic ones, extrapolated to no smearing, with no zero-point, thermal or entropy terms and no spin–orbit coupling. They hold for this slab and coverage, and the slab's size wasn't varied for this case."], "doubts": ["Some of these results are doubtful; see the notes after them."], "reacting_bonds": {"where_the_product's_search_began": "SeH goes to a surface Si atom and H to the other", "bonds_to_form": ["Se145–Si10", "H146–Si11"], "bonds_to_break": ["Se145–H146"]}, "outcome": "No path for this step was found, so the barrier is unknown. One search ended thus: “It reacted in another way first.” The surface after the step is the product that the potential put first, relaxed by DFT. The lowest product found is another.", "values": [{"quantity": "barrier", "definition": "No path was found.", "eV": null}, {"quantity": "reaction energy", "definition": "The energy of the surface after the step less that of the reactants apart. It's negative where the step releases energy. The surface after is the lowest of 2 relaxed forms.", "eV": {"r²SCAN+rVV10": -2.54, "HSE06-D3(BJ)": -2.5, "rev-vdW-DF2": -2.09, "RPBE": -1.71}, "agreement": "The slab's 3 methods with dispersion agree on the sign, and span 0.45 eV, or 18% of r²SCAN+rVV10's value. RPBE, without dispersion, has the same sign as r²SCAN+rVV10.", "zero_point_term_to_add_eV": {"r²SCAN+rVV10": 0.08}}, {"quantity": "reaction energy to the lowest product found", "definition": "The same equation's energy, to the lowest product of a separate search over sites and conformers, which a learned potential proposed and DFT relaxed. No path to that product was calculated. This case's series take this value. Its route or site, before it relaxed: SeH goes to a surface Si atom and H to the other. In it Si10 is bonded to Se145, Si22, Si26 and Si9; Si11 is bonded to H146, Si23, Si27 and Si12; Se145 is bonded to H147 and Si10; H146 is bonded to Si11.", "eV": {"r²SCAN+rVV10": -2.61, "HSE06-D3(BJ)": -2.57, "rev-vdW-DF2": -2.15, "RPBE": -1.74}, "agreement": "The slab's 3 methods with dispersion agree on the sign, and span 0.46 eV, or 18% of r²SCAN+rVV10's value. RPBE, without dispersion, has the same sign as r²SCAN+rVV10."}], "notes": ["HSE06-D3(BJ)'s values are less sure, since the program warned of the surface before the step and the surface after the step (dispersion reference change)."], "states": {"about": "All of these are r²SCAN+rVV10's, unless a key names another method. An atom's number is its place in the cell, and a bonded neighbour is any atom within about 1.3 times the sum of the covalent radii, which at a saddle can be a mere contact. Energies count from the surface before the step, with any arriving gas far away. Stiff vibrations are the harmonic ones above 1300 cm⁻¹, of the atoms around the reacting bonds alone. Bader's charges are left out where their basins were doubtful, and on a slab with covalent bonds between like atoms, where their signs can mislead. Löwdin's are on another scale, and are too positive by the electrons that their orbitals miss, as their mean shows. Atoms' moments are Hirshfeld's. A slab's gap and edges are those of the whole thin slab at its k-points, surface states and underside included, so they aren't the material's own. Those points omit Γ, so they can overstate even the slab's gap, and serve only to compare states. Where a molecule has no bound empty level, its LUMO is a state of its box. The dipole is the whole cell's, and is positive where its positive end is on top.", "in_order": [{"state": "the surface before the step", "is": "a minimum", "bonded_neighbours_Å": {"Si10": "Si22 2.33, Si26 2.33, Si9 2.34", "Si11": "Si12 2.34, Si23 2.39, Si27 2.39"}, "loewdin_charges_e": {"Si10": 0.24, "Si11": -0.12, "mean of all atoms": 0.04}, "gap_eV": {"r²SCAN+rVV10": 0.58, "HSE06-D3(BJ)": 0.96}, "band_edges_from_the_vacuum_eV": {"r²SCAN+rVV10": {"highest_filled": -5.34, "lowest_empty": -4.76}, "HSE06-D3(BJ)": {"highest_filled": -5.51, "lowest_empty": -4.55}}, "dipole_e_Å": -0.33}, {"state": "the arriving gas", "is": "a molecule of H₂Se", "lengths_Å": {"Se145–H146": 1.46}, "stiff_vibrations_per_cm": [2427, 2441], "bonded_neighbours_Å": {"Se145": "H147 1.46, H146 1.46", "H146": "Se145 1.46"}, "loewdin_charges_e": {"Se145": -0.11, "H146": 0.12, "mean of all atoms": 0.04}, "homo_lumo_gap_eV": {"r²SCAN+rVV10": 5.63, "HSE06-D3(BJ)": 5.88}}, {"state": "the surface after the step", "is": "a minimum", "energy_eV": -2.54, "lengths_Å": {"Se145–Si10": 2.3, "H146–Si11": 1.49, "Se145–H146": 4.16}, "stiff_vibrations_per_cm": [2160, 2372], "bonded_neighbours_Å": {"Si10": "Se145 2.30, Si22 2.36, Si26 2.36, Si9 2.40", "Si11": "H146 1.49, Si23 2.36, Si27 2.36, Si12 2.38", "Se145": "H147 1.47, Si10 2.30", "H146": "Si11 1.49"}, "loewdin_charges_e": {"Si10": 0.21, "Si11": 0.18, "Se145": -0.13, "H146": -0.05, "mean of all atoms": 0.04}, "moments_muB": {"cell": 0.0, "Si12": -0.58, "Si9": 0.57}, "gap_eV": {"r²SCAN+rVV10": 0.61, "HSE06-D3(BJ)": 0.94}, "band_edges_from_the_vacuum_eV": {"r²SCAN+rVV10": {"highest_filled": -5.22, "lowest_empty": -4.61}, "HSE06-D3(BJ)": {"highest_filled": -5.37, "lowest_empty": -4.43}}, "dipole_e_Å": -0.28}]}, "structures": {"about": "Positions in Å of the reacting groups and the atoms that hold them, with the vacuum along +z. The slab is periodic in its plane, so two bonded atoms may be printed a cell apart. The minima and saddles are r²SCAN+rVV10's.", "the surface before the step": "Si9 0.63 7.69 15.26; Si10 2.85 7.69 14.53; Si11 8.31 7.69 15.26; Si12 10.54 7.69 14.54; Si22 3.74 5.66 13.80; Si23 7.79 5.88 13.80; Si26 3.74 9.72 13.80; Si27 7.79 9.50 13.80", "the surface after the step": "Si9 0.82 7.69 14.94; Si10 3.22 7.69 14.96; Si11 8.48 7.69 14.99; Si12 10.86 7.69 14.90; Si22 3.74 5.70 13.79; Si23 7.79 5.80 13.76; Si26 3.74 9.68 13.79; Si27 7.79 9.58 13.76; Se145 3.84 7.69 17.17; H146 7.93 7.69 16.38; H147 5.28 7.69 16.84"}, "notes_on_the_results": {"doubts": ["A further relaxation, which began with an unpaired electron on each lone dangling bond, lowered the surface after the step by 0.31 eV and the lowest product by 0.31 eV in r²SCAN+rVV10, and the values use that form. The way to it wasn't calculated, and any other state with two such bonds may be too high by about as much.", "The program warned of the lowest product in HSE06-D3(BJ) (dispersion reference change)."]}, "run_times": ["relaxations with the learned potential PET-MAD and D3(BJ) (144 atoms): 34 s on 8 vCPUs (AMD EPYC).", "r²SCAN+rVV10 relaxation in our DFT code, with the learned potential PET-MAD choosing the steps, 12 runs (144 to 149 atoms): 44 to 487 s each on 16 vCPUs (AMD EPYC, Intel Xeon).", "r²SCAN+rVV10 single point in our DFT code, with a search for lower electronic states, 10 runs (144 to 147 atoms): 110 to 844 s each on 16 vCPUs (AMD EPYC, Intel Xeon).", "search for the step's paths with the learned potential PET-MAD and D3(BJ), 2 runs (147 atoms): 1,471 to 4,273 s each on 16 vCPUs (AMD EPYC).", "r²SCAN+rVV10 relaxation of a molecule in our DFT code, with the learned potential PET-MAD choosing the steps (3 atoms): 20 s on 8 vCPUs (AMD EPYC).", "r²SCAN+rVV10 single point of a molecule in our DFT code, with a search for lower electronic states (3 atoms): 17 s on 8 vCPUs (AMD EPYC).", "r²SCAN+rVV10 search for saddles and their ends in our DFT code, with the learned potential PET-MAD choosing the steps, 2 runs (147 atoms): 812 to 864 s each on 16 vCPUs (AMD EPYC).", "search for the lowest product with the learned potential PET-MAD and D3(BJ) (147 atoms): 505 s on 16 vCPUs (AMD EPYC).", "rev-vdW-DF2 single point in our DFT code, with a search for lower electronic states, 3 runs (144 to 147 atoms): 54 to 382 s each on 16 vCPUs (AMD EPYC, Intel Xeon).", "RPBE single point in our DFT code, with a search for lower electronic states, 3 runs (144 to 147 atoms): 43 to 471 s each on 16 vCPUs (AMD EPYC, Intel Xeon).", "HSE06-D3(BJ) single point in our DFT code, with a search for lower electronic states, 2 runs (147 atoms): 23 to 31 s each on one H100.", "rev-vdW-DF2 single point of a molecule in our DFT code, with a search for lower electronic states (3 atoms): 12 s on 8 vCPUs (AMD EPYC).", "RPBE single point of a molecule in our DFT code, with a search for lower electronic states (3 atoms): 6 s on 8 vCPUs (AMD EPYC).", "HSE06-D3(BJ) single point of a molecule in our DFT code, with a search for lower electronic states (3 atoms): 12 s on 8 vCPUs (AMD EPYC).", "HSE06-D3(BJ) single point in our DFT code, with a search for lower electronic states (144 atoms): 22 s on one H200.", "r²SCAN+rVV10 force constants by finite differences in our DFT code, 2 runs (144 to 147 atoms): 545 to 5,047 s each on 16 vCPUs (AMD EPYC, Intel Xeon).", "r²SCAN+rVV10 force constants by finite differences in our DFT code (3 atoms): 35 s on 8 vCPUs (AMD EPYC)."]}